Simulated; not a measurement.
{"formula": "Pd6Ag2Sn", "space_group": "C2/m", "property": "optical response and colour of a metal", "method": {"name": "r²SCAN", "program": "dft", "known_error": "In our tests on 21 metals, its reflectance near 633 nm missed the measured one by 4 percentage points in the median, but by 19 to 28 in copper, TiN and AuAl₂, and in an earlier test by 38 in VN."}, "notes": ["The spectrum is that of independent particles, without local fields or spin–orbit coupling. The free electrons' damping isn't calculated, but taken as 0.1 eV. The transitions between bands are smeared by 0.1 eV, and their lifetimes, which would smooth peaks and dips, are left out.", "A reflectance is a flat surface's at normal incidence, and the colour is that of its mirror reflection in daylight. They and ε are means over polarisations. The film is free-standing and has that mean ε, and the sunlight is AM1.5G. The sphere is far smaller than the wavelength, and a value for a range is a mean over photon energy.", "r²SCAN puts the filled d bands of Ag too high, so any transitions from them begin too low, in a true metal by some tenths of an eV.", "The lowest plasmon is taken as the first energy at which ε₁ rises through zero with an ε₂ under 2, or under 5 if that zero is sharp."], "values": {"unscreened_plasma_energy_of_free_electrons_eV": 4.9, "least_unscreened_plasma_energy_over_polarisations_eV": 4.52, "polarisation_of_plasmon_and_onset": "in the direction in which the crystal conducts best", "lowest_plasmon_eV": null, "interband_onset_eV": null, "reflectance_percent": {"450 nm": 54, "550 nm": 61, "633 nm": 63, "650 nm": 63}, "permittivity_at_633_nm": {"ε1": -8.4, "ε2": 18}, "interband_ε2": {"0.5 eV": 78, "0.75 eV": 44, "1 eV": 33, "1.25 eV": 26, "1.5 eV": 23, "2 eV": 17, "3 eV": 9.1, "5 eV": 5.3}, "plasmonic_quality_−ε1/ε2_at_633_nm": 0.46, "colour_CIELAB": {"L*": 82, "a*": 0, "b*": 6, "C*": 6}, "sunlight_absorbed_by_an_opaque_piece_percent": 35, "daylight_through_a_10_nm_film_percent": 28, "width_of_hyperbolic_range_eV": 0.0, "absorption_of_a_small_sphere_in_water_um2_per_um3": {"400 to 700 nm": 21, "700 to 1350 nm": 5.1}, "mean_interband_ε2_from_800_to_2500_nm": 37}, "structure": {"cell": {"a": 7.527, "b": 4.661, "c": 8.255, "beta": 96.33}, "sites": [["Pd", "4i", 0.001, 0, 0.673], ["Pd", "4i", 0.3324, 0, 0.8953], ["Pd", "4i", 0.3328, 0, 0.2287], ["Ag", "4i", 0.3329, 0, 0.5602], ["Sn", "2a", 0, 0, 0]], "relaxed_in": "r²SCAN", "starting_structure": "a calculated one from the Alexandria database"}, "ground_state": {"method": "r²SCAN", "program": "dft", "energy_above_hull_meV_per_atom": 30, "magnetic_order": "none"}, "notes_on_the_results": {"notes": ["The free electrons' plasma energy is 4.90 eV (5.2 along c, 5.0 along b and 4.5 perpendicular to the bc plane). The plasmon is given for light polarised in the direction in which the crystal conducts best. That polarisation's ε₁ first rises through zero at 6.44 eV, but with an ε₂ of 3.6 that is too damped to count as a plasmon. With such a loss a zero counts only if its width is under a fifth of its energy, and this one's width is 4.58 eV. That polarisation has no plasmon up to 24 eV.", "For light polarised in the direction in which the crystal conducts best, the ε₂ of the transitions between bands is already over 1 at 0.3 eV, the lowest energy that is looked at, so no onset is given.", "The absorption of a small sphere of it in water has no strong, clear peak between 0.5 and 5 eV, but rises to 79 μm² per μm³ by 5 eV. The sphere's plasmon needs ε₁ near −3.5 and a small ε₂.", "From 6.23 eV to 6.96 eV, ε₁ is negative for one polarisation and positive for another. But to count as hyperbolic it has to be larger in size than ε₂ in both, and no such range is 0.05 eV wide. Within that stretch it comes nearest at 6.45 eV, where ε is −0.20 + 3.8i at 37° from a and 0.19 + 3.4i at 43° from c."]}, "run_times": {"this_property": ["r²SCAN single point with independent-particle optics (9 atoms, 432 k-points, 108-point k-mesh for the optics, 156 bands, k·p interpolation between the k-points): 2.4 min on 4 vCPUs (AMD EPYC)."]}}